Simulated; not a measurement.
{"material": "amorphous Zn₈₀Sn₂₀ oxide", "family": "amorphous oxide semiconductors", "design": {"base": "Zn", "second": "Sn", "second_percent": 20, "third": null, "third_percent": 0, "fourth": null, "fourth_percent": 0}, "nominal_atomic_percent": {"O": 54.55, "Sn": 9.09, "Zn": 36.36}, "method": "The learned potential PET-MAD-S 1.6 cooled 6 melts of about 99 atoms (starting temperature 3000 to 3600 K) at 70 to 220 K/ps, with its pressure corrected to DFT's, to 45% of their starting temperature, and then to 300 K in a few ps. r²SCAN+rVV10 then relaxed each glass's atoms and volume at 0 K. Springs kept the hot anions from pairing. So fast a quench leaves more disorder than a real glass has, and the composition may really crystallise or unmix. VASP then calculated the cells in r²SCAN+rVV10 at one k-point, without spin. A cell counts as relaxed if no force is over 0.15 eV/Å. A learned potential proposes how the ions follow a strain or a field, and directions in which it slides are pinned. That can leave one cell's modulus a fifth too high. The moduli are Voigt's averages, an upper bound. Neighbours are counted within 1.32 times the cation's usual distance to its three nearest anions, and their means are over the cations. The mean bond length averages each kind of bond's median. The formation energy is from the elements' crystals and molecules, whose runs had their own cutoff and k-meshes, with no correction. The electrons' responses are plain r²SCAN's. ε∞ is from our DFT code, by perturbation theory on a 3×3×3 mesh, with the cells as VASP had relaxed them. The ions' part of κ is VASP's, with Born charges from a finite field at one k-point. The spectrum is VASP's, of independent electrons on a 3×3×3 mesh, with the empty bands raised by HSE06's shift. Tauc's line is fitted where α is 30,000 to 200,000 per cm, and no gap is given where it ends well below the cells' lowest transitions. The index is at 633 nm, from our DFT code's ε∞, with that spectrum's dispersion.", "check_against_measurements": {"summary": "Against measurements on dense films and bulk glasses of oxides and oxynitrides, this method's mean error, and its root-mean-square error in a change, were: density 1% low and 5% (45 cases); Young's modulus 18% low and 21% (29 cases); index 1% high and 3% (34 cases); dielectric constant κ 3% low and 37% (76 cases); Tauc gap 13% low and 23% (31 cases, and 1 with no value). Over amorphous materials of all sorts, they were 1% high and 2% for 50 bond lengths, and 1% high and 13% for 53 coordination numbers. No formation energy or thermal conductivity was compared. Those cases had ε∞ from VASP's finite field at one k-point, so the index and κ with our DFT code's ε∞ haven't been compared with measurements.", "properties": {"density": {"bar": "met", "least_change_taken_as_resolved": "12%"}, "Young's modulus": {"bar": "missed, with an error in a change of 21% (23% among films), against a bar of 11% and 64% for predicting no change", "least_change_taken_as_resolved": "26%"}, "refractive index": {"bar": "missed, with an error in a change of 4.1% among films, against a bar of 3.5% and 19% for predicting no change", "least_change_taken_as_resolved": "7%"}, "dielectric constant κ": {"bar": "missed, with an error in a change of 37% (45% among films), against a bar of 15% and 90% for predicting no change", "least_change_taken_as_resolved": "57%"}, "mean bond length": {"bar": "missed, with an error in a change of 2.7% among films, against a bar of 2% and 22% for predicting no change", "least_change_taken_as_resolved": "4%"}, "mean coordination number": {"bar": "missed, with an error in a change of 13% (15% among films), against a bar of 10% and 69% for predicting no change", "least_change_taken_as_resolved": "17%"}}}, "density_g_per_cm3": {"mean": 5.867, "standard_error": 0.026, "cells": 6}, "youngs_modulus_gpa": {"mean": 99.048, "standard_error": 3.224, "cells": 6}, "refractive_index": {"mean": 2.137, "standard_error": 0.01, "cells": 4}, "static_dielectric_constant": {"mean": 14.054, "standard_error": 0.893, "cells": 4}, "mean_coordination": {"mean": 4.515, "standard_error": 0.016, "cells": 6}, "mean_bond_length_angstrom": {"mean": 2.004, "standard_error": 0.002, "cells": 6}, "formation_energy_ev_per_atom": {"mean": -1.606, "standard_error": 0.003, "cells": 6}, "reuss_lower_bound_on_youngs_modulus_gpa": 89.071, "neighbours": {"O": {"Sn": {"number": 0.944, "median_distance_angstrom": 2.059}, "Zn": {"number": 2.818, "median_distance_angstrom": 1.986}}, "Sn": {"O": {"number": 5.667, "median_distance_angstrom": 2.059}}, "Zn": {"O": {"number": 4.227, "median_distance_angstrom": 1.986}}}, "notes_on_the_results": {"remarks": ["2 of the 6 melts showed Bragg peaks at first, and ended amorphous only when cooled again, faster.", "HSE06's highest filled and lowest empty levels at Γ, which may be a defect's, lie 2.36, 2.43, 2.34, 2.21 eV apart in the cells. It puts the six levels on each side of the gap 1.25 eV further apart, on average, than r²SCAN does.", "No Tauc gap is given, since the fitted line ends below the cells' lowest transitions.", "The cells' own indices are 2.158, 2.111, 2.138, 2.140, and those cells' mean density is 5.843 g/cm³."]}, "run_times": ["r²SCAN response to a field in our DFT code, 4 runs (99 atoms): 26 to 32 s each on one H100."]}